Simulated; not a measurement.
{"formula": "Ba2NiUO6", "space_group": "Fm-3m", "property": "effective masses", "method": {"name": "r²SCAN+U without spin–orbit coupling or phonons, as the bare bands' conductivity masses, averaged over each edge's carriers at 300 K", "program": "The DFT code and BoltzTraP2 26.3.1", "known_error": "We have no test on magnets or on bands as narrow as its electrons', whose masses depend strongly on the functional and the U, and whose real carriers often hop as small polarons."}, "notes": ["The distance to the next band is the least at one k-point, among the states within 0.1 eV of the edge.", "A density-of-states mass is that of one band with both spins which would hold as many carriers.", "The moments are held in their order, which a real crystal may have lost at 300 K. Another order, even of nearly the same energy, can halve or double a heavy mass.", "Values are capped at 50 mₑ. A heavier mass is only rough, and the interpolation's noise can make it far too light.", "These masses can depend strongly on the U, and with the same U two codes differed by a quarter in one of our tests. Real carriers in such a crystal may hop as small polarons, which are left out.", "In reality an actinide's 5f bands are much changed by spin–orbit coupling and by correlation, which are left out, so the figures for any edge that is made of them are only a rough guide.", "The remaining notes are on the crystal's structure and ground state.", "In our tests on oxides of divalent Mn or Ni, the gap in r²SCAN with a U was mostly too narrow, by up to 1.8 eV.", "With spin–orbit coupling a gap in r²SCAN+U is usually too narrow, so it needn't be nearer the real one than the gap without.", "r²SCAN+U can choose the wrong magnetic order, or give one to a crystal that really has none."], "caution": "Some of these results are doubtful; see the notes after them.", "values": {"electron_mass_mₑ": "over 50", "electron_density_of_states_mass_mₑ": 35, "effective_density_of_conduction_states_at_300_K_per_cm3": 5.3e+21, "conduction_bottom_at": "L", "distance_to_the_next_conduction_band_of_its_spin_eV": 0.74, "distance_to_the_conduction_bottom_of_the_other_spin_eV": 0.16, "hole_mass_mₑ": 1.5, "hole_density_of_states_mass_mₑ": 7.0, "effective_density_of_valence_states_at_300_K_per_cm3": 4.7e+20, "valence_top_at": "L", "distance_to_the_next_valence_band_of_its_spin_eV": 0.0, "distance_to_the_valence_top_of_the_other_spin_eV": 0.64}, "structure": {"cell": {"a": 8.353}, "sites": [["Ba", "8c", 0.25, 0.25, 0.25], ["Ni", "4a", 0, 0, 0], ["U", "4b", 0.5, 0.5, 0.5], ["O", "24e", 0.2508, 0, 0]], "relaxed_in": "r²SCAN+U (U = 2.4 eV on Ni and 1 eV on uranium)", "starting_structure": "a calculated one from the Materials Project"}, "ground_state": {"method": "r²SCAN+U", "program": "dft", "energy_above_hull_meV_per_atom": 0, "magnetic_order": "ferromagnetic", "kind_of_order_is_decided_in_this_method": false}, "notes_on_the_results": {"notes": ["Electrons, whose edge lies at L: 700 mₑ in all directions. Their density-of-states mass, that of one band with both spins which would hold as many carriers as all their valleys do, is 35.3 mₑ. At the edge's own wavevector, the next band of its spin lies 0.77 eV higher. Among the states within 0.1 eV of the edge, that vertical distance falls to about 0.74 eV. The other spin's edge lies about 0.16 eV higher.", "Two bands of one spin meet at the valence top.", "The gap of these bands, 1.92 eV, is well under HSE06's, 3.24, but HSE06 can overstate the gaps of such compounds, so either may be the nearer.", "The remaining notes are on the crystal's structure and ground state.", "The magnetic order is undecided, since the lowest states are too close to rank with confidence."]}, "run_times": {"this_property": ["r²SCAN+U single point with band energies (10 atoms, 432 k-points, bands at 20 k-points, spin-polarised): 22 s on 4 vCPUs (AMD EPYC).", "r²SCAN+U single point with band energies, 5 runs (10 atoms, 432 k-points, spin-polarised): from 11 s (bands at 115 k-points) to 21 s (bands at 320 k-points) on 16 vCPUs (AMD EPYC), summing to 80 s.", "BoltzTraP2, band interpolation and Boltzmann transport (10 atoms, 4 bands, 464 irreducible k-points): 13 s on 4 vCPUs (AMD EPYC).", "Together these used 24 vCPU-minutes."]}}